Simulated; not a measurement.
{"formula": "LuBi2O4Cl", "space_group": "P4/mmm", "property": "orbital make-up of the electronic states", "method": {"name": "r²SCAN, with Löwdin's projections of the states", "program": "our DFT code", "known_error": "In our tests on 61 crystals, our DFT code and VASP agreed within 0.05 eV on a centre and 1 point on a share nine times in ten, but another choice of orbitals often changes a share by 10 to 60% of itself, and typically moves a centre by 0.1 eV, or by 0.3 for an early metal's d and 0.7 for a metal's p."}, "notes": ["Our DFT code projects the states on free atoms' orbitals, made orthogonal by Löwdin's method, and our own script averages over energy, so counts and shares are approximate.", "A shell's centre is the mean energy of the middle 80% of its filled states, over all its element's atoms, and its marks are the means around their 10% and 90% points. Its count includes its share of the bonds, so a formally empty shell has one too.", "What a shell has below the lowest energy that is counted, as in the 2s bands of N, O and F, is left out, so its count can be short.", "Energies are from the valence-band top, and states are counted down to −12 eV, or −17 for Bi 6s. A shell may have gaps between its marks, so its centre is a mean and needn't be a level. Weight in a distant band can pull a mark far out, and the centre too.", "The shares of the highest filled and the lowest empty state are means over any states that are degenerate with them. Those within 0.3 eV can differ, since a flatter band nearby can outweigh that state.", "The rest of the states lies in shells that aren't named, such as most elements' outer s, or in no orbital, as between the atoms. Most metals' empty p shells aren't projected on, so their neighbours' counts and shares take in part of that weight.", "The d shell of Lu is wide enough to take in part of the neighbours' states, so its weight in the filled states can be too high.", "r²SCAN puts Lu's filled 4f levels too high, so their centre is too shallow, and their share of the highest filled states can be too high.", "These states are calculated without spin–orbit coupling, which would split Bi 6p and Lu 4f.", "The remaining notes are on the crystal's structure and ground state.", "The gap in r²SCAN is typically 20 to 30% too narrow, by our tests.", "With spin–orbit coupling a gap in r²SCAN is usually too narrow, so it needn't be nearer the real one than the gap without."], "values": {"filled_shells": {"Lu 5d": {"electrons_per_atom": 1.1, "centre_eV": -3.18, "lower_mark_eV": -5.5, "upper_mark_eV": -1.2}, "Lu 4f": {"electrons_per_atom": 14.0, "centre_eV": -2.17, "lower_mark_eV": -2.5, "upper_mark_eV": -1.7}, "Bi 6s": {"electrons_per_atom": 1.7, "centre_eV": -8.27, "lower_mark_eV": -10.1, "upper_mark_eV": -1.4}, "Bi 6p": {"electrons_per_atom": 1.4, "centre_eV": -3.55, "lower_mark_eV": -4.8, "upper_mark_eV": -1.2}, "O 2p": {"electrons_per_atom": 5.0, "centre_eV": -2.54, "lower_mark_eV": -5.1, "upper_mark_eV": -0.8}, "Cl 3p": {"electrons_per_atom": 5.6, "centre_eV": -2.19, "lower_mark_eV": -3.9, "upper_mark_eV": -1.3}}, "shares_within_0.3_eV_of_the_valence_band_top_percent": {"O 2p": 68, "Cl 3p": 9, "Bi 6s": 9, "Lu 4f": 6, "Bi 6p": 5, "Lu 5d": 1, "the rest": 2}, "shares_within_0.3_eV_of_the_conduction_band_bottom_percent": {"Bi 6p": 71, "Bi 6s": 5, "Lu 5d": 4, "O 2p": 3, "Cl 3p": 1, "the rest": 16}, "shares_of_the_highest_filled_state_percent": {"O 2p": 87, "Lu 4f": 13, "the rest": 1}, "shares_of_the_lowest_empty_state_percent": {"Bi 6p": 73, "Bi 6s": 5, "Lu 5d": 4, "the rest": 17}}, "structure": {"cell": {"a": 3.83, "c": 8.951}, "sites": [["Lu", "1a", 0, 0, 0], ["Bi", "2h", 0.5, 0.5, 0.2757], ["O", "4i", 0, 0.5, 0.1503], ["Cl", "1b", 0, 0, 0.5]], "relaxed_in": "r²SCAN", "starting_structure": "a measured one from the Crystallography Open Database"}, "ground_state": {"method": "r²SCAN", "program": "our DFT code", "energy_above_hull_meV_per_atom": 0, "magnetic_order": "none"}, "run_times": {"this_property": ["Our DFT code, r²SCAN single point with density of states (8 atoms, 147 k-points, 1,575-point k-mesh for the density of states): 10 s on 16 vCPUs (AMD EPYC)."]}}